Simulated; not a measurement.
{"formula": "Mg3ZnSe4", "space_group": "P-43m", "property": "point defect", "of": {"defect": "interstitial Mg"}, "method": {"name": "r²SCAN+rVV10 supercell at one k-point, searched from several starting structures in PBEsol, corrected for its size, and set against HSE06's band edges", "program": "VASP 6.6.1, with our DFT code for the band edges and the permittivity, and pydefect 0.10.1 for the correction", "known_error": "This sort of defect wasn't checked systematically, but donors' levels deeper than 0.1 eV were 0.4 eV from measured ones on average, and anion vacancies' 0.6 eV; formation energies were 0.5 eV off for Schottky and Frenkel pairs, nearly all in halides, and a like calculation of neutral oxygen vacancies was 0.8 eV off."}, "notes": ["Charges from +2 to 0 were calculated, in a supercell of 48 atoms whose images lie 10.1 Å apart. There, at one mean-value k-point, away from Γ, VASP relaxed seven defect structures with PBEsol, and then, with r²SCAN+rVV10, the best at each charge that the defect held. A relaxation stops, often at its first step in the second functional, once it is predicted to gain under 4 meV more in the first or 8 meV in the second, and that gain is counted. One that runs out of steps may have up to 50 meV left. The size correction (after Kumagai and Oba) uses a static permittivity of 7.3.", "Only its likeliest places were calculated, so a lower one may have been missed. Only the nearest neighbours are listed, so longer bonds may be left out. HSE06 often makes so wide a gap too narrow, by a few tenths of an eV or, in the widest, by over 2 eV, so levels may lie further from one edge or both than is given, and one just inside the true gap may be missed. The edges' error also passes into the formation energies of charged states, and of those with a shallow or localised carrier.", "The remaining notes are on the crystal's structure and ground state.", "The gap in r²SCAN+rVV10 is typically 20 to 30% too narrow, by our tests."], "caution": "Some of these results are doubtful; see the notes after them.", "structure": {"cell": {"a": 5.857}, "sites": [["Mg", "3c", 0, 0.5, 0.5], ["Zn", "1a", 0, 0, 0], ["Se", "4e", 0.2434, 0.2434, 0.2434]], "relaxed_in": "r²SCAN+rVV10", "starting_structure": "a calculated one from the Alexandria database"}, "values": {"host_band_gap_eV": 3.25, "stable_charges": null, "transition_levels": [{"charges": "+2/+1", "above_valence_band_eV": null, "below_conduction_band_eV": null}, {"charges": "+1/0", "above_valence_band_eV": null, "below_conduction_band_eV": null}], "formation_energy_with_fermi_level_at_valence_band_top_eV": {"+2": -1.95, "+1": null, "0": 3.68}, "formation_energy_with_fermi_level_in_mid_gap_eV": null, "growth_for_these_energies": {"favours_the_defect": "most", "chemical_potentials_from_elements_at_0_K_eV": {"Mg": -1.29}, "in_equilibrium_with": ["the phases into which the crystal would decompose, in its place", "elemental Zn", "solid MgSe from the Materials Project", "solid ZnSe from the Materials Project"]}, "opposite_growth": {"chemical_potentials_from_elements_at_0_K_eV": {"Mg": -2.88}, "in_equilibrium_with": ["the phases into which the crystal would decompose, in its place", "solid MgSe from the Materials Project", "solid MgSe₂ from the Materials Project"], "adds_to_formation_energy_eV": 1.59}, "unpaired_electrons": {"+2": 0, "+1": 1, "0": 0}}, "ground_state": {"method": "r²SCAN+rVV10", "program": "our DFT code", "energy_above_hull_meV_per_atom": 31, "magnetic_order": "none"}, "notes_on_the_results": {"notes": ["Aligned by the mean electrostatic potential, HSE06's valence-band top lies 0.34 eV below r²SCAN+rVV10's, and its conduction-band bottom 0.13 eV above r²SCAN+rVV10's, whose gap is 2.78 eV with the supercell's settings. Unless it is said below, a deep level stays put while those edges move, so its depth changes by that edge's shift.", "The charges' crossing (+2/0) lies 2.81 eV above the valence-band top.", "At a charge of +2, it has 4 Se at 2.51 Å. At a charge of 0, it has 1 Zn at 2.46 Å and 4 Se at 2.65 to 2.87 Å, and 2 Se atoms have moved 0.9 Å off their sites. At a charge of +1 the defect has the localised electron. 36% of its orbital is on one Zn, with 49% in all on four Se nearby. The Zn's 4 bonds to Se, of 2.41 to 2.60 Å, lengthen by between 0.05 and 0.50 Å.", "These energies put the crystal 31 meV per atom above its competing phases of other formulas, so it is taken as level with them, which narrows the chemical potentials' range or fixes them. From its element at 0 K, whatever else that would form, it costs 1.29 eV less.", "The following capture's numbers are only for information, and aren't settled, since the energy of one of its two charges isn't. At a charge of +1 the defect can capture a hole from the valence-band top, which frees 2.47 eV. The atoms then move, by 7.6 amu^½ Å in mass-weighted distance, and give 1.19 eV to phonons, so the emission peaks at 1.28 eV. Of that relaxation, 0.11 eV is the correction for the cell's size, mostly for the ions' polarisation beyond it. The motion and its forces are only those within the cell. By the forces that set off that motion, the phonons' mean energy is 20 meV, and so the Huang–Rhys factor is 59. That makes the band 0.36 eV wide at half its height in the cold, and 0.60 eV at 300 K. The two states' parabolas cross 0.34 eV up, which is the classical barrier to capture without light. Any error in HSE06's gap passes into these energies.", "No run was made at a negative charge, since the search stops where PBEsol shows no level of the defect's own for more electrons, so such a state isn't ruled out.", "At a charge of +1 the electron is loosely trapped. In our tests such ones came out up to 1.1 eV deeper than in HSE06, so that charge's energy and levels aren't settled. That charge may be the lowest in mid-gap, so the energy there isn't settled.", "These numbers aren't settled, and are only for information. The charges that came out stable are +2, +1 and 0. With the Fermi level at the valence-band top, the formation energy came out at 0.52 eV at a charge of +1. A localised carrier's energy is from an orbital of the distorted cell without it, and moves with its band edge from r²SCAN to HSE06. Counted from the valence-band top, the runs put the level (+2/+1) at 2.47 eV and the level (+1/0) at 3.15 eV. In mid-gap the formation energy came out at 1.30 eV.", "With the Fermi level less than 0.97 eV above the valence-band top its energy is below zero, so it would form until it had pushed the Fermi level back."]}, "run_times": {"this_property": ["Our DFT code, r²SCAN single point, 2 runs (8 atoms): 7 s (54 k-points) and 27 s (256 k-points) on 4 vCPUs.", "Our DFT code, r²SCAN single point with band energies, 3 runs (8 atoms): from 4 s (54 k-points, bands at 2 k-points) to 9 s (54 k-points, bands at 19 k-points) on 4 vCPUs, summing to 21 s.", "Our DFT code, HSE06 single point (8 atoms, 54 k-points): 9 s on 16 vCPUs (AMD EPYC).", "Our DFT code, r²SCAN DFPT Γ-point phonons, permittivity and Born charges with their ground state (8 atoms, 5×5×5 k-mesh, further k-points of its own for the field's response): 71 s on 4 vCPUs (Intel Xeon 6975P-C).", "pydefect, finite-size charge corrections, 11 runs: 2 to 5 s each on 4 vCPUs (AMD EPYC), summing to 32 s.", "Its runs, timed or not, include those on the perfect crystal, and any on an element, but not those behind its hull of competing phases."]}}